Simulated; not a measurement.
{"formula": "BaLa2In2Se7", "space_group": "Pbam", "property": "the gap's shift by zero-point motion and by warming, and its slope", "method": {"name": "the gap with temperature, starting from the crystal as relaxed in r²SCAN+rVV10", "program": "VASP 6.6.1; our DFT code; the learned potential PET-MAD; the learned potential PET-OMat", "settings": {"functional": "r2SCAN"}, "run_in": "r²SCAN", "in_general": "Second-order perturbation theory (Allen, Heine and Cardona, non-adiabatic) shifts the ground state's band edges by PBEsol's or r²SCAN's harmonic phonons, corrected for long polar waves. Thermal expansion comes from a learned potential, which relaxes the crystal itself, and its effect from the ground state's method. Anharmonicity, spin–orbit coupling and excitons are omitted. PBE's zero-point shifts mostly lie within 25% of measured ones (Miglio and others, 2020), and slopes are usually too gentle. A run that names no functional takes r²SCAN where the tool allows that for the crystal, and otherwise PBEsol. In our tests on 15 crystals, r²SCAN's zero-point shifts were 40% over measured ones at the median. PBEsol's shifts are ABINIT's or Quantum ESPRESSO 7.5's, with our own pseudopotentials. r²SCAN's are VASP's, from displaced supercells. Our scripts join the sums and work out α, the expansion, supercells' force constants and, outside ABINIT, the longest waves."}, "structure": {"cell": {"a": 12.138, "b": 12.955, "c": 4.207}, "sites": [["Ba", "2a", 0, 0, 0], ["La", "4g", 0.1184, 0.3566, 0], ["In", "4h", 0.2132, 0.6207, 0.5], ["Se", "2d", 0, 0.5, 0.5], ["Se", "4g", 0.1409, 0.717, 0], ["Se", "4h", 0.08, 0.1939, 0.5], ["Se", "4h", 0.2109, 0.9344, 0.5]], "relaxed_in": "r²SCAN+rVV10", "starting_structure": "a calculated one from the Open Quantum Materials Database"}, "values": {"zero-point_shift_of_the_gap_with_r²SCAN's_phonons_in_meV": null, "shift_of_the_gap_at_300_K_from_the_static_crystal's_with_r²SCAN's_phonons_in_meV": null, "change_of_the_gap_with_temperature_near_300_K_with_r²SCAN's_phonons_in_meV/K": null, "change_of_the_gap_with_temperature_near_300_K_at_a_fixed_lattice_with_r²SCAN's_phonons_in_meV/K": null, "zero-point_shift_of_the_gap_at_a_fixed_lattice_with_r²SCAN's_phonons_in_meV": null, "shift_of_the_gap_at_300_K_at_a_fixed_lattice_with_r²SCAN's_phonons_in_meV": null, "band_gap_at_300_K_with_r²SCAN's_phonons_in_eV": null, "Fröhlich_coupling_α_of_the_more_strongly_coupled_carrier_with_r²SCAN's_phonons": null}, "notes_on_the_results": {"notes": ["The gap with temperature, by the non-adiabatic theory of Allen, Heine and Cardona in VASP, with r²SCAN's electrons and harmonic phonons in the ground state's own cell: no result. Its electrons didn't reach self-consistency in r²SCAN."]}, "run_times": {"this_calculation": ["Our DFT code, r²SCAN single point (24 atoms, 40 k-points): 60 s on 4 vCPUs (Intel Xeon).", "Our DFT code, r²SCAN DFPT permittivity and Born charges with their ground state (24 atoms, 40 k-points, 176-point k-mesh for the density and further k-points of its own for the field's response): 6.2 min on 16 vCPUs (AMD EPYC).", "The learned potential PET-MAD, relaxation, and quasi-harmonic phonons in supercells (24-atom unit cell): 5.5 min on 4 vCPUs (AMD EPYC).", "Our DFT code, r²SCAN+rVV10 single point, 7 runs (24 atoms, 81 k-points): 12 to 59 s each on 16 vCPUs, summing to 3.0 min.", "Our DFT code, r²SCAN+rVV10 single point with band energies, 7 runs (24 atoms, bands at 14 k-points): from 11 s to 35 s (both of those: 20 k-points) on 16 vCPUs, summing to 2.0 min.", "The learned potential PET-OMat, relaxation, and quasi-harmonic phonons in supercells (24-atom unit cell): 4.7 min on 4 vCPUs (AMD EPYC)."]}}